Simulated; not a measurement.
{"step": "SiH3CH3* → CH3* + SiH3*", "covered_by": "Si*, 12 in the cell, or 8.9 a nm²", "face": "Mo₃Si(110)", "about": "Part of a network of reactions for the thermal atomic layer deposition of Mo3Si on itself. The slab was cut from the crystal at rev-vdW-DF2's lattice (a = 4.891 Å), and is 6.7 Å thick, with its lowest 44% of atoms held and Si outermost. In rev-vdW-DF2 it had the lowest surface energy of 15 endings of 5 low-index faces that aren't polar, each in its smallest cell, at chemical potentials midway between those of the film's equilibria with its two neighbouring solids. In rev-vdW-DF2's tests of this slab with Cl, CO and an adatom, a finer k-mesh than the energies' moved an energy of adsorption by up to 0.008 eV (0.5%), a wider cell (where the site was the same) by 0.005 eV (0.3%), and more held layers by 0.05 eV (3.1%), where the percentages are of those energies' mean size.", "method": "Plane-wave PAW DFT in our DFT code. rev-vdW-DF2 made the structures and vibrations, from starts that learned potentials proposed, and r²SCAN+rVV10, optB88-vdW and RPBE are single points on those structures. optB88-vdW is close kin to rev-vdW-DF2, so their agreement shows little. RPBE has no dispersion, so it binds large fragments too weakly, to the slab and to each other. A star marks what is adsorbed. Energies are electronic, with no zero-point energy unless they say so. PET-MAD ran with D3 dispersion. The slab is Mo48Si24, with its lowest 32 atoms held, in a cell of 1.35 nm² by 25 Å, with a dipole correction. Its k-mesh is 2×2 shifted for structures and 3×3 shifted for energies, which are extrapolated from a Gaussian smearing of 0.2 eV. Each energy had a search for lower electronic states. rev-vdW-DF2's also tested for a magnet, and the other methods have spin only where it found one. In a bond or a structure the slab's atoms are marked (s) and the layer's (l), and z is from the slab's highest atom under the layer alone. Atoms count as bonded within 1.22 times the sum of their covalent radii plus 0.1 Å, and hollows of different stacking aren't told apart. Wavenumbers are with the slab held still, so by the reduced mass the stretch of a bond to one of its atoms is too low, by up to about half where that atom is much the lighter. The layer is held still too, so the stretch of a heavy atom's bond to one of its light atoms can be several times too low. The layer serves as the surface. Its atoms stay near their places in the lowest arrangement found in which all touch the slab, and none of the slab's moves by over about 1.8 Å. Each energy is taken against that layer alone. Whatever the equation names is added to the whole layer. Whether such a layer would form, or last at a process's temperature, isn't tested here. Each reactant and product is at its lowest found, in a cell of its own with the whole layer. But SiH3CH3* was sought by landing the free molecule, so a lower form may lie behind a barrier. A path may pass through such a form, and the values still count from the given one.", "the_layer_alone_in_rev-vdW-DF2": {"copies_by_their_bonds": {"Si to 3 Mo and 2 Si": 6, "Si to 2 Mo and 2 Si": 4, "Si to 3 Mo and 1 Si": 2}, "contacts_of_bonding_length_between_copies": {"Si–Si": 9}}, "search": "The learned potential PET-MAD began 18 scans and 40 guesses with the bonds half made, and refined the lowest. DFT tried 1 of its lowest paths, and a lower one may exist. Moves between sites are taken to be faster than the step.", "known_errors": ["Against 15 barriers of small molecules on Ru, Rh, Ir and NiAl, derived from measurements (three are those of functionals that match molecular beams, one of them RPBE), the mean absolute error was 0.41 eV (46% of the mean size) in rev-vdW-DF2, 0.50 (55%) in r²SCAN+rVV10, 0.35 (39%) in optB88-vdW and 0.16 (18%) in RPBE. On average rev-vdW-DF2 put the 7 from the gas 0.56 eV (77%) too low, the 5 splittings on the surface 0.29 eV (31%) too low and the 3 recombinations 0.28 eV (22%) too high. In rev-vdW-DF2, 29 differences between them of over 0.2 eV (0.87 on average) were 58% off, and 86% had the right sign. So rev-vdW-DF2 missed our pass mark (0.2 eV and 25%, with differences under 50% off and 85% right in sign). RPBE met it. Trends between faces are barely tested. No measured case had a halogen, a precursor or a large ligand, or was on Mo or a silicide.", "That check is of clean faces. Among spectators only two values were checked, water's binding among O on Ru and CO's barrier to burning among O on Rh (with 0.44 of a layer, against the measured 0.5), and the mean absolute error was 0.18 eV (20% of the mean size) in rev-vdW-DF2, 0.33 (37%) in r²SCAN+rVV10, 0.18 (21%) in optB88-vdW and 0.27 (30%) in RPBE. These are too few for a pass.", "A lower arrangement may exist. A fragment that is no step's reactant has seldom had such a start.", "Of 161 random states and tops on covered faces, a search twice as long from another seed found one lower by over 0.1 eV for 29 (18%), by 1.12 eV at most, and only a higher one for 25. It found one for 1 of the 2 that had none.", "In 14 random cases with no spin in the narrower cells, VASP's r²SCAN+rVV10 gave the saddles' heights over their two ends within 0.008 eV of this program's on average (1.0% of their mean size), and 0.04 eV at worst."], "outcome": "The top is a saddle that was converged on DFT's forces, with a negative curvature along its mode. DFT relaxations from its two sides gave the structures before and after it. Those could stop at 0.05 eV/Å, so either may be a shelf and no true minimum.", "top_above_the_reactants_eV": {"covered": {"rev-vdW-DF2": 1.38, "r²SCAN+rVV10": 1.28, "optB88-vdW": 1.5, "RPBE": 1.65, "range": "0.37 eV, 25% of their mean size (0.22 eV without RPBE)"}, "clean": {"rev-vdW-DF2": 0.89, "r²SCAN+rVV10": 0.88, "optB88-vdW": 0.96, "RPBE": 0.99}}, "top_above_the_free_molecule_eV": {"covered": {"rev-vdW-DF2": 0.99, "r²SCAN+rVV10": 0.92, "optB88-vdW": 1.03, "RPBE": 1.82, "range": "0.90 eV, 76% of their mean size (0.11 eV without RPBE)", "signs": "agree"}, "clean": {"rev-vdW-DF2": -0.54, "r²SCAN+rVV10": -0.66, "optB88-vdW": -0.34, "RPBE": 0.24}}, "top_above_the_products_eV": {"covered": {"rev-vdW-DF2": 2.3, "r²SCAN+rVV10": 2.51, "optB88-vdW": 2.36, "RPBE": 2.58, "range": "0.28 eV, 11% of their mean size (0.21 eV without RPBE)"}, "clean": {"rev-vdW-DF2": 0.71, "r²SCAN+rVV10": 0.72, "optB88-vdW": 0.74, "RPBE": 0.76}}, "reaction_energy_eV": {"covered": {"rev-vdW-DF2": -0.92, "r²SCAN+rVV10": -1.23, "optB88-vdW": -0.86, "RPBE": -0.93, "range": "0.37 eV, 38% of their mean size (0.37 eV without RPBE)", "signs": "agree"}, "clean": {"rev-vdW-DF2": 0.18, "r²SCAN+rVV10": 0.16, "optB88-vdW": 0.22, "RPBE": 0.23}}, "rise_of_the_top_from_the_clean_face_eV": {"rev-vdW-DF2": 1.53, "r²SCAN+rVV10": 1.58, "optB88-vdW": 1.37, "RPBE": 1.59, "range": "0.22 eV, 14% of their mean size (0.21 eV without RPBE)", "signs": "agree"}, "rates": {"about": "By transition-state theory, at kT/h over the highest in free energy of the top and the two sides, with no tunnelling, diffusion or count of equivalent paths. Where two fragments meet, a constant is per site, and is to be multiplied by both coverages. The adsorbate's atoms vibrate harmonically on a rigid slab, with imaginary modes and those under 50 cm⁻¹ raised to that, which understates the entropy of what is loosely bound. They leave out the layer's own vibrations and the entropy of its arrangements.", "°C": [200, 300, 400], "forward": {"rev-vdW-DF2_zero_point_change_to_the_top_eV": -0.03, "rev-vdW-DF2_prefactor_over_the_top_at_300_°C_per_s": "1.4e+10", "log10_rate_constant_per_s": {"rev-vdW-DF2": [-4.1, -1.7, 0.1], "r²SCAN+rVV10": [-3.1, -0.8, 0.8], "optB88-vdW": [-5.4, -2.8, -0.9], "RPBE": [-7.0, -4.1, -2.0], "range": [3.9, 3.3, 2.8], "range_without_RPBE": [2.3, 2.0, 1.7]}}, "backward": {"rev-vdW-DF2_zero_point_change_to_the_top_eV": -0.02, "rev-vdW-DF2_prefactor_over_the_top_at_300_°C_per_s": "1.5e+11", "log10_rate_constant_per_s": {"rev-vdW-DF2": [-13.0, -8.8, -5.9], "r²SCAN+rVV10": [-15.3, -10.7, -7.5], "optB88-vdW": [-13.7, -9.4, -6.3], "RPBE": [-16.1, -11.3, -8.0], "range": [3.1, 2.5, 2.1], "range_without_RPBE": [2.3, 1.9, 1.6]}}, "from_the_gas": {"about": "Of an ideal gas that is trapped at every collision, and then either leaves or takes this step, on 15 sites a nm².", "collisions_per_site_and_s_at_10_Pa": [12000.0, 11000.0, 10000.0], "log10_chance_per_collision": {"rev-vdW-DF2": [-15.1, -13.2, -11.8], "r²SCAN+rVV10": [-14.3, -12.5, -11.2], "optB88-vdW": [-15.6, -13.6, -12.1], "RPBE": [-24.0, -20.5, -18.0], "range": [9.7, 8.0, 6.8], "range_without_RPBE": [1.3, 1.1, 0.9]}}}, "in_rev-vdW-DF2": {"apart": {"SiH3CH3*": "no bond to the slab", "CH3*": "C to 1 Si", "SiH3*": "Si to 1 Si"}, "along_the_path": {"before": {"eV_against_the_top_on_the_structures_mesh": -1.32, "parting_C1–Si5_Å": 1.86, "bonded": "H to 1 Mo"}, "top": {"eV_against_the_top_on_the_structures_mesh": 0.0, "parting_C1–Si5_Å": 2.17, "bonded": "C to 1 Si; Si to 1 Mo and 1 Si; H to 1 Mo"}, "after": {"eV_against_the_top_on_the_structures_mesh": -1.01, "parting_C1–Si5_Å": 3.56, "bonded": "C to 1 Si; Si to 1 Mo and 1 Si; H to 1 Mo"}}, "at_the_top": {"bonds_to_the_slab_Å": {"C1–Si(l)": [2.25], "Si5–Si(l)": [2.51], "Si5–Mo(s)": [2.7], "H7–Mo(s)": [1.77]}, "own_bonds_Å": {"C1–H2": 1.1, "C1–H3": 1.1, "C1–H4": 1.11, "C1–Si5": 2.17, "Si5–H6": 1.51, "Si5–H7": 1.77, "Si5–H8": 1.5}, "bader_charge_e": -0.37, "bader_charges_e": {"C1": -0.68, "H2": 0.05, "H3": 0.04, "H4": 0.06, "Si5": 1.87, "H6": -0.64, "H7": -0.45, "H8": -0.63}, "work_function_eV": {"the_layer_alone": 4.97, "with_it": 4.64}, "wavenumbers_cm-1": "269i 129 156 174 224 273 328 468 556 596 694 766 843 905 1007 1195 1365 1374 1651 2041 2053 2825 2940 3018", "structure_Å": "C1 0.00 0.00 2.85; H2 -0.40 -1.02 2.71; H3 -0.74 0.67 3.31; H4 0.77 -0.17 3.63; Si5 1.80 0.95 2.10; H6 2.77 0.52 3.17; H7 3.15 1.74 1.26; H8 1.24 2.25 2.63; Si(l) -0.84 0.43 0.80; Mo(s) 2.76 1.29 -0.40; Si(l) 2.27 -1.18 0.85"}}, "notes": ["SiH3CH3* is bound differently on the clean face (Si to 2 Mo and 2 Si; H to 1 Mo (×2)), so the two faces' values are of unlike states.", "SiH3CH3* is taken as it lands from the gas, with no full bond from its Si to the slab. A form with one may be much lower, and may be the one in which it lands on another face.", "In RPBE the reactant lies above the free molecule at this structure, so barriers and rates from that state mean little there."], "notes_on_the_results": {"doubts": ["The top moves an atom of the slab or the layer by 1.18 Å, so it doesn't simply lie on the face as that was cut."]}, "run_times": ["a search for a fragment's layers with the learned potential PET-MAD (104 atoms): 2,033 s on 16 vCPUs (AMD EPYC).", "anneals by molecular dynamics, and relaxations with a learned potential, and not DFT (84 atoms): 94 s on one shared H100.", "relaxations with a learned potential, and not DFT (84 atoms): 1 s on one shared H100.", "rev-vdW-DF2 relaxation of a slab in our DFT code, 5 runs (84 atoms): 54 to 358 s each on 16 vCPUs (AMD EPYC, Intel Xeon).", "rev-vdW-DF2 single point on a slab in our DFT code, with a search for lower electronic states, 4 runs (84 to 92 atoms): 22 to 727 s each on 16 vCPUs (AMD EPYC, Intel Xeon).", "a search for a fragment's poses with the learned potential PET-MAD (92 atoms): 220 s on 16 vCPUs (AMD EPYC).", "a search for a step's saddles with the learned potential PET-MAD (92 atoms): 2,068 s on 16 vCPUs (AMD EPYC).", "rev-vdW-DF2 search for a saddle and its ends in our DFT code, with the learned potential PET-MAD choosing the steps (92 atoms): 706 s on 16 vCPUs (AMD EPYC).", "r²SCAN+rVV10 single point on a slab in our DFT code, with a search for lower electronic states, 2 runs (84 to 92 atoms): 233 to 265 s each on 16 vCPUs (Intel Xeon).", "optB88-vdW single point on a slab in our DFT code, with a search for lower electronic states, 2 runs (84 to 92 atoms): 70 to 90 s each on 16 vCPUs (Intel Xeon).", "RPBE single point on a slab in our DFT code, with a search for lower electronic states, 2 runs (84 to 92 atoms): 61 to 62 s each on 16 vCPUs (Intel Xeon).", "rev-vdW-DF2 force constants of an adsorbate by finite differences in our DFT code, 2 runs (92 atoms): 409 to 1,157 s each on 16 vCPUs (AMD EPYC, Intel Xeon)."]}